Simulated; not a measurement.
{"formula": "PbCo(PO4)2", "space_group": "C2/m", "property": "orbital make-up of the electronic states", "method": {"name": "r²SCAN+U (U = 2.3 eV on Co), with Löwdin's projections of the states", "program": "our DFT code", "known_error": "In our tests on eleven compounds of Cr to Ni, VASP's U, which acts on other orbitals than our DFT code's, gave the d states 1 to 9 points more of the valence edge, in one made the lowest empty state another band's, and moved the d states' centre up by up to 0.4 eV and the anion's p down by up to 0.6 in the five where those were compared, while another choice of orbitals often changes a share by 10 to 60% of itself."}, "notes": ["Our DFT code projects the states on free atoms' orbitals, made orthogonal by Löwdin's method, and our own script averages over energy, so counts and shares are approximate.", "A shell's centre is the mean energy of the middle 80% of its filled states, over all its element's atoms, and its marks are the means around their 10% and 90% points. Its count includes its share of the bonds, so a formally empty shell has one too.", "What a shell has below the lowest energy that is counted, as in the 2s bands of N, O and F, is left out, so its count can be short.", "Energies are from the valence-band top, and states are counted down to −12 eV, or −17 for Pb 6s. A shell may have gaps between its marks, so its centre is a mean and needn't be a level. Weight in a distant band can pull a mark far out, and the centre too.", "The U lowers the filled states of the shell that it acts on and raises the empty ones, so these figures depend on its size.", "The shares of the highest filled and the lowest empty state are means over any states that are degenerate with them. Those within 0.3 eV can differ, since a flatter band nearby can outweigh that state.", "The rest of the states lies in shells that aren't named, such as most elements' outer s, or in no orbital, as between the atoms. Most metals' empty p shells aren't projected on, so their neighbours' counts and shares take in part of that weight.", "These states are calculated without spin–orbit coupling, which would split Pb 6p.", "The remaining notes are on the crystal's structure and ground state.", "In our tests on oxides, the gap in r²SCAN with a U missed measured ones by 0.5 eV on average, and was about as often too wide as too narrow.", "r²SCAN+U can choose the wrong magnetic order, or give one to a crystal that really has none."], "caution": "The crystal's structure or ground state is in some doubt; see the notes after the results.", "values": {"filled_shells": {"Pb 6s": {"electrons_per_atom": 0.9, "centre_eV": -8.64, "lower_mark_eV": -10.3, "upper_mark_eV": -3.8}, "Pb 6p": {"electrons_per_atom": 0.9, "centre_eV": -5.81, "lower_mark_eV": -8.7, "upper_mark_eV": -3.0}, "Co 3d": {"electrons_per_atom": 7.1, "centre_eV": -2.27, "lower_mark_eV": -5.1, "upper_mark_eV": -0.2}, "P 3p": {"electrons_per_atom": 1.0, "centre_eV": -5.62, "lower_mark_eV": -7.3, "upper_mark_eV": -2.9}, "O 2p": {"electrons_per_atom": 5.0, "centre_eV": -3.52, "lower_mark_eV": -7.2, "upper_mark_eV": -1.1}}, "shares_within_0.3_eV_of_the_valence_band_top_percent": {"Co 3d": 67, "O 2p": 30, "P 3p": 1, "the rest": 2}, "shares_within_0.3_eV_of_the_conduction_band_bottom_percent": {"Pb 6s": 41, "O 2p": 38, "P 3p": 4, "Co 3d": 2, "the rest": 15}, "shares_of_the_highest_filled_state_percent": {"Co 3d": 73, "O 2p": 25, "the rest": 1}, "shares_of_the_lowest_empty_state_percent": {"Pb 6s": 36, "O 2p": 36, "P 3p": 2, "Co 3d": 2, "the rest": 24}}, "structure": {"cell": {"a": 8.004, "b": 5.332, "c": 6.721, "beta": 91.31}, "sites": [["Pb", "2a", 0, 0, 0], ["Co", "2c", 0, 0, 0.5], ["P", "4i", 0.3504, 0, 0.747], ["O", "4i", 0.2409, 0, 0.5647], ["O", "4i", 0.2621, 0, 0.9489], ["O", "8j", 0.0344, 0.2612, 0.2519]], "relaxed_in": "r²SCAN+U (U = 2.3 eV on Co)", "starting_structure": "a calculated one from the Open Quantum Materials Database"}, "ground_state": {"method": "r²SCAN+U", "program": "our DFT code", "energy_above_hull_meV_per_atom": 40, "magnetic_order": "antiferromagnetic"}, "notes_on_the_results": {"notes": ["The remaining notes are on the crystal's structure and ground state.", "The electrons with a U may settle in several states, and this is the lowest that a search found in this cell.", "Its competing phases had fewer starts in their searches, so one with Co may have a lower state too, which would raise the energy above the hull."]}, "run_times": {"this_property": ["Our DFT code, r²SCAN+U single point with density of states (24 atoms, 96 k-points, 832-point k-mesh for the density of states, spin-polarised): 4.5 min on 16 vCPUs (Intel Xeon)."]}}